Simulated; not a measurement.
{"reaction": "[CoBr(H₂O)₅]⁺ + Br⁻ ⇌ [CoBr₂(H₂O)₄] + H₂O", "what": "Binding of Br⁻, to give Co(II) with 2 × bromide, at a net charge of 0", "ligand": {"name": "bromide", "as_a_neutral_molecule": "HBr", "SMILES_without_its_movable_protons,_and_with_its_donors_numbered": "[Br-:1]"}, "about": "An equilibrium in water at 25 °C and infinite dilution, of the sort that decides what wet etches, cleans and polishes dissolve and keep in solution. A complex here has one central atom, and is given in its lowest form found, with whatever number of bound waters that has. Ions and ligands are crossed to fill series, so many of these species would really precipitate, polymerise or react further, or form too slowly to be seen, and none of that is considered.", "series": ["Binding of Br⁻, to give M(II) with 2 × bromide, at a net charge of 0", "Binding of L, with a charge of −1, to give Co(II) with 2 × L, at a net charge of 0", "Binding of Br⁻, to give Co(II) with n × bromide, at a net charge of +2 − n"], "method": {"solvent": "There are two models of the water, both inside a continuum. The fuller one gives each solute 12 explicit outer waters, beyond any that are bound to its centre. The other has no outer waters. The continuum has no hydrogen bonds, and hydrates small or highly charged ions too weakly, so without outer waters a reaction that neutralises charge is often too favourable by many powers of ten.", "structures": "The learned potential OrbMol-v2, with a cheap continuum and corrections from DFT, searched the number of bound waters, the donors, the protons' places, the shape and the conformation. The lowest forms were then relaxed in B3LYP-D4 by PySCF, in C-PCM water with SMD's radii, with def2-SVP on H to F, def2-TZVP on heavier atoms (less the main groups' f functions), and diffuse functions on N, chalcogens and halogens. They were ranked by their free energy in ωB97M-V, the main method, less 8 kJ/mol for each bound water, which is our estimate of its gain from outer waters. The lowest was given outer waters, as were any close second and any likely form with one or two more bound waters, which may last only among outer ones. The lowest of those was then taken, by that method and the potential's vibrations, or by DFT's own where those were in doubt. It's used in every method. The model with no outer waters uses the form from which that cluster was begun, which needn't be its own lowest. Except under its clusters, a species is described below as it is with no outer waters.", "outer_waters": "The learned potential searched about 250 arrangements of the outer waters on that form, and B3LYP-D4 relaxed the whole of the likeliest cluster in which the solute keeps its protons and ligands. Its vibrations are from one-sided differences of DFT's forces, less the potential's estimate of their anharmonic error. A solute X has the chemical potential of X(H₂O)₁₂, less that of (H₂O)₁₂ at a twelfth of the liquid's concentration. One minimum so stands for the liquid's many arrangements. Bound waters may come off as it relaxes, which leaves more than 12 outer ones, and those further ones are subtracted at water's own chemical potential. The solute's conformation isn't searched again among the waters, so it may keep an inner hydrogen bond that they would really open. A free ligand, or an ion with only water's ligands, usually has the mean of two or three independent searches. Any CCSD(T) value with outer waters is ωB97M-V's, plus what CCSD(T) changes in the reaction without them, in which each proton is for this counted as H₃O⁺ less H₂O. There is none if a species has another form among the waters.", "free_energies": "All methods share the terms for nuclear motion: a rigid rotor with B3LYP-D4's unscaled harmonic vibrations, from differences of its forces, with Grimme's free-rotor entropy for modes under about 100 cm⁻¹. Small imaginary wavenumbers, which waters' nearly free turns often give, count as real. The terms include the spin's multiplicity and the symmetry number, which for a complex and its clusters is that of its donors on the nearest ideal polyhedron, halved if it's chiral and its ligand isn't. A linear complex has the whole molecule's, if that is larger. Other forms, conformers and orbital degeneracy aren't counted. Solutes are at 1 mol/L, and water is the pure liquid.", "energies": "Final energies are single points by PySCF, in the def2-TZVPD basis with density fitting, in SMD's continuum of water at 25 °C, with SMD18's radii for Br and I and at least 2 Å for each metal. Elements past Kr have def2's scalar-relativistic core potentials, and there is no other relativity, no spin–orbit coupling and no counterpoise correction. The second continuum is C-PCM, with 1.2 times the van der Waals radii (1.32 Å for H, and at least 2.4 Å for metals) and no surface tensions. The values in a vacuum are on the same structures. There most ions with two or more negative charges don't bind their last electrons, which only the basis holds in. Open shells are unrestricted. Several fillings of the centre's open shell were tried where its levels lie close.", "water": "With outer waters, a water molecule's chemical potential is the step from (H₂O)₁₂ to (H₂O)₁₃, by the means of about 16 searches of each. Without them, it's that of one molecule in the continuum, at 55.34 mol/L.", "properties": "Charges, spins and Wiberg's bond orders are of ωB97M-V's orbitals in SMD, in intrinsic atomic orbitals that are built on the free atoms' Hartree–Fock orbitals. The frontier levels are that calculation's too, where the lowest empty one is often a diffuse state, and the dipole is about the centre of mass.", "tests": "Of 464 species that were searched again with twice the starts, 13 came out over 14 kJ/mol lower with outer waters, which is 2.5 powers of ten in a constant, and 13 as much higher. The largest fall was 25 kJ/mol. Of 925 searches of outer waters on ions that had several, 1 ended over 25 kJ/mol above their middle one, or the lower of two. Such a stray is left out, but wouldn't be noticed in a complex with a ligand, which nearly always has only one. In 189 reactions with no outer waters, ωB97M-V/def2-QZVPPD was 2.9 kJ/mol from the main method on average (4.2% of their free energies' mean size). In 189 reactions with no outer waters, ωB97M-V by Psi4 was 0.9 kJ/mol from the main method on average (1.3% of their free energies' mean size).", "runs": "The runs below include those on rival forms, whose warnings needn't apply to the forms that are used."}, "results": [{"model": "with 12 outer waters", "equation": "[CoBr(H₂O)₅]⁺ + Br⁻ ⇌ [CoBr₂(H₂O)₄] + H₂O", "known_error": "Against 553 binding constants that were measured, or follow from measured constants, ωB97M-V's values with 12 outer waters were 2.5 powers of ten off on average (50% of their mean size), with a mean error of +1.8. The other methods' average misses were: PBE0-D3(BJ) 3.3, r²SCAN-D4 2.9, CCSD(T) 2.5 (on 131). Between like-charged cases that differ only in the ion or the ligand, the 2741 changes were off by 67% of their measured mean size, and 92% of the 1754 of a power of ten or more had the right sign. Within one oxidation state, the 2708 changes were off by 67% of their measured mean size, and 92% of the 1736 of a power of ten or more had the right sign. The check of ωB97M-V, whose marks were 2 powers of ten, 50% and 85%, was missed. For the 270 with a ligand that we class, like this one, as binding by one donor, the mean error was +0.3, with a standard deviation of 1.9. For the 47 with this case's charges, the mean error was +0.0, with a standard deviation of 2.1. For the 52 with this ion, the mean error was +2.8, with a standard deviation of 2.4. For the 9 with this ligand, the mean error was −0.7, with a standard deviation of 1.3.", "scatter": "Independent searches of one solute's outer waters scatter by about 6 kJ/mol, which here is a standard deviation of about 1.5 in the value.", "log₁₀ K of binding": {"ωB97M-V": -2.8, "PBE0-D3(BJ)": -2.2, "r²SCAN-D4": -3.1}, "agreement": "The 3 methods agree in sign, and span 0.9, or 32% of ωB97M-V's value. They share the structures and the model of the water, whose errors aren't in that spread."}, {"model": "with no outer waters", "equation": "[CoBr(H₂O)₅]⁺ + Br⁻ ⇌ [CoBr₂(H₂O)₄] + H₂O", "known_error": "Against 553 binding constants that were measured, or follow from measured constants, ωB97M-V's values with no outer waters were 9.3 powers of ten off on average (185% of their mean size), with a mean error of +9.3. The other methods' average misses were: PBE0-D3(BJ) 10.0, r²SCAN-D4 10.1, LC-ωPBE-D3(BJ) 10.4, CCSD(T) 9.1 (on 188). Between like-charged cases that differ only in the ion or the ligand, the 2741 changes were off by 121% of their measured mean size, and 93% of the 1754 of a power of ten or more had the right sign. Within one oxidation state, the 2708 changes were off by 120% of their measured mean size, and 93% of the 1736 of a power of ten or more had the right sign. The check of ωB97M-V, whose marks were 2 powers of ten, 50% and 85%, was missed. For the 270 with a ligand that we class, like this one, as binding by one donor, the mean error was +6.9, with a standard deviation of 5.1. For the 47 with this case's charges, the mean error was +7.4, with a standard deviation of 4.2. For the 52 with this ion, the mean error was +7.8, with a standard deviation of 5.1. For the 9 with this ligand, the mean error was +8.0, with a standard deviation of 1.6.", "log₁₀ K of binding": {"ωB97M-V": 4.3, "PBE0-D3(BJ)": 4.9, "r²SCAN-D4": 4.8, "LC-ωPBE-D3(BJ)": 5.0}, "agreement": "The 4 methods agree in sign, and span 0.7, or 16% of ωB97M-V's value. They share the structures and the model of the water, whose errors aren't in that spread.", "in_another_continuum": {"ωB97M-V in C-PCM": 3.3}}], "free_energy's_parts_kJ_per_mol": {"ωB97M-V energy in a vacuum": -481.1, "ωB97M-V SMD solvation": 459.8, "B3LYP-D4 nuclear motion, with spin and symmetry": -3.5, "total with no outer waters": -24.8, "ωB97M-V change to the model with outer waters": 40.7, "total with 12 outer waters": 15.9}, "species": [{"species": "[CoBr(H₂O)₅]⁺", "spin": "quartet", "spins_tried": ["quartet"], "ωB97M-V_⟨S²⟩": 3.755, "coordination_number": 6, "shape": "octahedral", "opposite_each_other": ["Br and H₂O", "H₂O and H₂O", "H₂O and H₂O"], "bonds_to_the_centre": [{"donor": "Br", "B3LYP-D4_lengths_Å": [2.541], "ωB97M-V_bond_orders": [0.29]}, {"donor": "H₂O", "B3LYP-D4_lengths_Å": [2.134, 2.138, 2.142, 2.151, 2.151], "ωB97M-V_bond_orders": [0.15, 0.15, 0.15, 0.14, 0.15]}], "ωB97M-V_charges_e": {"Co": 1.38, "Br": -0.8, "H₂O, on average": 0.08}, "ωB97M-V_spin_on_the_centre": 2.79, "most_positive_proton": {"on": "O", "ωB97M-V_charge_e": 0.433, "B3LYP-D4_bond_length_Å": 0.971}, "ωB97M-V_levels_eV": {"highest filled": -9.234, "lowest empty": 0.425}, "ωB97M-V_dipole_D": 14.82, "ωB97M-V_SMD_solvation_energy_kJ_per_mol": -370.6, "B3LYP-D4_zero_point_energy_kJ_per_mol": 324.0, "symmetry_number": 4, "searched": {"relaxations by the learned potential": 132, "constitutions ranked by DFT": 5, "forms that DFT began to relax": 6}, "other_forms": [{"form": "[CoBr(H₂O)₄]⁺", "spin": "quartet", "shape": "trigonal bipyramidal", "donors": {"Br": 1, "H₂O": 4}, "free_energy_above_it_with_no_outer_waters_kJ_per_mol": {"ωB97M-V": 11.7, "PBE0-D3(BJ)": 6.8, "r²SCAN-D4": 10.8, "LC-ωPBE-D3(BJ)": 6.0}}], "its_clusters_with_outer_waters": [{"hydrogen_bonds_given_to_the_outer_waters": 10, "hydrogen_bonds_taken_from_them": 6, "ωB97M-V_charge_on_them_e": 0.38, "B3LYP-D4_bonds_to_the_centre_Å": {"Br": [2.64], "H₂O": [2.084, 2.147, 2.159, 2.168, 2.173]}, "ωB97M-V_chemical_potential_less_that_with_no_outer_waters_kJ_per_mol": -19.7}]}, {"species": "Br⁻", "spin": "singlet", "ωB97M-V_most_negative_donor's_charge_e": -1.0, "ωB97M-V_levels_eV": {"highest filled": -8.432, "lowest empty": 1.622}, "ωB97M-V_dipole_D": 0.0, "ωB97M-V_SMD_solvation_energy_kJ_per_mol": -253.0, "B3LYP-D4_zero_point_energy_kJ_per_mol": 0.0, "symmetry_number": 1, "its_clusters_with_outer_waters": [{"hydrogen_bonds_given_to_the_outer_waters": 0, "hydrogen_bonds_taken_from_them": 4, "ωB97M-V_charge_on_them_e": -0.25, "ωB97M-V_chemical_potential_less_that_with_no_outer_waters_kJ_per_mol": -22.8}, {"hydrogen_bonds_given_to_the_outer_waters": 0, "hydrogen_bonds_taken_from_them": 5, "ωB97M-V_charge_on_them_e": -0.27, "ωB97M-V_chemical_potential_less_that_with_no_outer_waters_kJ_per_mol": -19.4}, {"hydrogen_bonds_given_to_the_outer_waters": 0, "hydrogen_bonds_taken_from_them": 4, "ωB97M-V_charge_on_them_e": -0.24, "ωB97M-V_chemical_potential_less_that_with_no_outer_waters_kJ_per_mol": -23.0}]}, {"species": "[CoBr₂(H₂O)₄]", "spin": "quartet", "spins_tried": ["quartet"], "ωB97M-V_⟨S²⟩": 3.755, "coordination_number": 6, "shape": "octahedral", "opposite_each_other": ["Br and Br", "H₂O and H₂O", "H₂O and H₂O"], "bonds_to_the_centre": [{"donor": "Br", "B3LYP-D4_lengths_Å": [2.577, 2.596], "ωB97M-V_bond_orders": [0.25, 0.24]}, {"donor": "H₂O", "B3LYP-D4_lengths_Å": [2.147, 2.148, 2.156, 2.157], "ωB97M-V_bond_orders": [0.15, 0.15, 0.15, 0.15]}], "ωB97M-V_charges_e": {"Co": 1.33, "Br, on average": -0.81, "H₂O, on average": 0.07}, "ωB97M-V_spin_on_the_centre": 2.78, "most_positive_proton": {"on": "O", "ωB97M-V_charge_e": 0.43, "B3LYP-D4_bond_length_Å": 0.971}, "ωB97M-V_levels_eV": {"highest filled": -9.013, "lowest empty": 0.489}, "ωB97M-V_dipole_D": 3.6, "ωB97M-V_SMD_solvation_energy_kJ_per_mol": -133.0, "B3LYP-D4_zero_point_energy_kJ_per_mol": 259.6, "symmetry_number": 8, "searched": {"relaxations by the learned potential": 132, "constitutions ranked by DFT": 9, "forms that DFT began to relax": 6}, "other_forms": [{"form": "[CoBr₂(H₂O)₃]", "spin": "quartet", "shape": "trigonal bipyramidal", "donors": {"Br": 2, "H₂O": 3}, "free_energy_above_it_with_no_outer_waters_kJ_per_mol": {"ωB97M-V": -0.1, "PBE0-D3(BJ)": -6.0, "r²SCAN-D4": -3.2, "LC-ωPBE-D3(BJ)": -6.3}}, {"form": "[CoBr₂(H₂O)₂]", "spin": "quartet", "shape": "tetrahedral", "donors": {"Br": 2, "H₂O": 2}, "free_energy_above_it_with_no_outer_waters_kJ_per_mol": {"ωB97M-V": 0.9, "PBE0-D3(BJ)": -10.1, "r²SCAN-D4": -2.9, "LC-ωPBE-D3(BJ)": -11.7}}], "B3LYP-D4_harmonic_wavenumbers_cm⁻¹": "54 54 85 95 100 103 118 126 132 138 158 161 173 179 193 227 286 298 306 412 415 439 450 547 554 558 595 1564 1564 1567 1571 3726 3728 3733 3739 3811 3812 3814 3819", "B3LYP-D4_atoms_Å": "Co 0.000 0.000 0.000; Br 0.795 -1.741 1.725; Br -0.826 1.725 -1.756; O -1.179 1.046 1.458; O -1.694 -1.264 -0.423; O 1.194 -1.043 -1.462; O 1.656 1.312 0.390; H -1.488 -2.213 -0.382; H 1.707 2.004 -0.290; H -1.749 1.700 1.020; H 1.778 -1.674 -1.009; H -1.778 0.478 1.970; H -2.073 -1.115 -1.305; H 2.526 0.879 0.388; H 1.781 -0.473 -1.985", "its_clusters_with_outer_waters": [{"hydrogen_bonds_given_to_the_outer_waters": 8, "hydrogen_bonds_taken_from_them": 8, "ωB97M-V_charge_on_them_e": 0.17, "B3LYP-D4_bonds_to_the_centre_Å": {"Br": [2.716, 2.724], "H₂O": [2.088, 2.117, 2.133, 2.155]}, "ωB97M-V_chemical_potential_less_that_with_no_outer_waters_kJ_per_mol": -9.8}], "the_first_cluster's_B3LYP-D4_atoms_Å": "Co 0.000 0.000 0.000; Br 1.126 -1.775 1.732; Br -1.253 1.715 -1.693; O -0.863 0.920 1.664; O -1.591 -1.405 -0.204; O 1.028 -0.852 -1.643; O 1.599 1.441 0.105; H -1.320 -2.366 -0.173; H 1.916 1.611 -0.809; H -1.166 1.853 1.535; H 1.603 -1.634 -1.438; H -1.640 0.408 1.995; H -2.135 -1.307 -1.022; H 2.392 1.073 0.559; H 1.628 -0.176 -2.053; O -0.517 -1.959 -3.619; H -1.447 -1.762 -3.380; H 0.007 -1.491 -2.925; O 2.656 -2.934 -1.028; H 2.398 -2.909 -0.086; H 3.503 -2.421 -1.069; O 0.705 1.950 -4.455; H 0.509 1.123 -4.964; H 0.005 1.985 -3.774; O -1.663 3.478 1.093; H -1.584 3.299 0.134; H -0.977 4.138 1.280; O 3.753 0.095 1.182; H 3.161 -0.580 1.579; H 4.300 0.427 1.911; O 4.793 -1.236 -1.027; H 4.538 -0.729 -0.221; H 5.663 -1.612 -0.826; O -0.814 -3.972 -0.048; H -0.331 -4.152 -0.895; H -0.110 -3.805 0.603; O 0.562 -4.276 -2.410; H 0.136 -3.554 -2.925; H 1.385 -3.871 -2.067; O 2.477 1.239 -2.549; H 1.950 1.545 -3.334; H 3.394 1.141 -2.843; O -2.937 -0.985 -2.565; H -2.760 -0.023 -2.551; H -3.897 -1.083 -2.660; O 0.116 -0.394 -5.782; H 0.887 -0.789 -6.216; H -0.108 -1.013 -5.041; O -2.991 -0.748 2.084; H -2.614 -1.136 1.259; H -2.884 -1.434 2.759"}], "run_times": ["a search by a learned potential (OrbMol-v2, with a cheap continuum), with single points and forces by B3LYP-D4 in C-PCM water in PySCF, 2 runs (18 to 20 atoms): 357 to 359 s each on 8 vCPUs (AMD EPYC).", "relaxation of the likeliest forms by B3LYP-D4 in C-PCM water, in PySCF, 2 runs (15 to 20 atoms): 802 to 1,453 s each on 8 vCPUs (AMD EPYC, Intel Xeon).", "a search by a learned potential (OrbMol-v2, with a cheap continuum), with single points by B3LYP-D4 in C-PCM water in PySCF (3 atoms): 18 s on 8 vCPUs (AMD EPYC).", "relaxation of the likeliest forms by B3LYP-D4 in C-PCM water, in PySCF (3 atoms): 17 s on 4 vCPUs (AMD EPYC).", "vibrations by B3LYP-D4 in C-PCM water, in PySCF (3 atoms): 5 s on 4 vCPUs (AMD EPYC).", "def2-TZVPD single points in PySCF, in four functionals in SMD water, and in ωB97M-V also in C-PCM and a vacuum, 9 runs (1 to 17 atoms): 11 to 1,018 s each on 4 vCPUs (AMD EPYC, Intel Xeon).", "vibrations by B3LYP-D4 in C-PCM water, in PySCF, 5 runs (9 to 17 atoms): 130 to 448 s each on 16 vCPUs (AMD EPYC, Intel Xeon).", "a search of outer waters by a learned potential (OrbMol-v2, with a cheap continuum), 5 runs (37 to 53 atoms): 426 to 804 s each on 32 vCPUs (AMD EPYC).", "relaxation with outer waters by B3LYP-D4 in C-PCM water, in PySCF, 5 runs (37 to 53 atoms): 309 to 2,435 s each on 16 vCPUs (AMD EPYC).", "vibrations with outer waters by B3LYP-D4 in C-PCM water, in PySCF, 9 runs (37 to 53 atoms): 790 to 3,152 s each on 32 vCPUs (AMD EPYC, Intel Xeon).", "def2-TZVPD single points in PySCF, in three functionals in SMD water (53 atoms): 1,754 s on 16 vCPUs (Intel Xeon).", "single point by B3LYP-D4 in C-PCM water, in PySCF (1 atoms): 13 s on 4 vCPUs (AMD EPYC).", "def2-TZVPD single points in PySCF, in three functionals in SMD water, 3 runs (37 atoms): 606 to 923 s each on 8 vCPUs (AMD EPYC).", "def2-TZVPD single points in PySCF, in three functionals in SMD water (51 atoms): 832 s on 32 vCPUs (Intel Xeon)."]}